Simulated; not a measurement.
{"formula": "Fe4Zn5", "space_group": "I4/mmm", "property": "magnetocrystalline anisotropy and orbital moments", "method": {"name": "r²SCAN with spin–orbit coupling, in the projected form, by second variation, summed by tetrahedra, without the spins' canting", "program": "dft", "known_error": "On 20 ferromagnetic metals in our tests, given their measured structures and orders, it had the measured easy direction for 16 and the anisotropy constant within a factor of two for 10, but another order can reverse its sign. r²SCAN has no unique form for spins that can tilt. On 60 random magnets with small cells, in the DFT code but with smearing, older PAW data and coarser k-meshes, the spin–orbit part in its multicollinear form, which we trust less, differed from the projected form's by a median of 21%, and had the other sign for 6."}, "notes": ["The anisotropy is for 0 K, and includes the dipolar energy. We haven't tested the orbital moments against measurements.", "An element's sites are numbered as they come in the structure.", "The remaining notes are on the crystal's structure and ground state.", "r²SCAN puts the magnetic metals Cr, Fe and Co too low in energy beside many of their compounds, so one that has been made can seem unstable, most of all where that element is among its competing phases.", "r²SCAN can give a metal moments that are too large, or that the real one lacks, and can choose the wrong order."], "values": {"anisotropy_constant_MJ_per_m3": -0.93, "anisotropy_energy_meV_per_magnetic_atom": -0.17, "easy_plane_at_right_angles_to": "c", "direction_is_clear_of_the_k_point_error": true, "field_that_turns_it_out_of_the_plane_T": 2.2, "spin_magnetisation_T": 1.07, "orbital_moments_μB": {"spins along c": {"Fe": 0.05}, "spins along a": {"Fe": 0.055}}}, "structure": {"cell": {"a": 8.429, "c": 3.249}, "sites": [["Fe", "8i", 0.3411, 0, 0], ["Zn", "2a", 0, 0, 0], ["Zn", "8h", 0.3314, 0.3314, 0]], "relaxed_in": "r²SCAN", "starting_structure": "a calculated one from the Open Quantum Materials Database"}, "ground_state": {"method": "r²SCAN", "program": "dft", "energy_above_hull_meV_per_atom": 13, "magnetic_order": "ferromagnetic"}, "notes_on_the_results": {"notes": ["Spin–orbit coupling is added to the collinear state by second variation. In r²SCAN the spin moments within atomic spheres are Fe 2.80, Zn1 −0.04, Zn2 −0.05 μB.", "The spins lie in the plane at right angles to c. Along c they cost 0.167 meV per magnetic atom more, so K = −0.93 MJ/m³, to within about 0.02 from the k-points and how they are summed.", "In meV per magnetic atom, the energy along a less that along c is made of −0.194 from spin–orbit coupling in second variation with smearing, −0.007 from removing the smearing and +0.034 from the dipolar fields between the atoms (without a sample's shape). Half the change in each element's spin–orbit energy is Fe −0.191, Zn +0.001. That splits what two elements cause together equally between them, and would add up to the first part if second order were exact.", "Orbital moments are means over a site's atoms, projected on orthogonalised (Löwdin) atomic orbitals, in second variation, and positive where parallel to the atom's spin.", "As a magnet it has no easy axis, and so no magnetic hardness.", "The dipolar part is summed over the spin density of the run without spin–orbit coupling. It leaves out each atom's field on itself, taking an atom to be all the points that lie nearest to it. With touching spheres as the atoms, it would be +0.033 meV per magnetic atom, in place of +0.034.", "In its projected form, r²SCAN sees the spin density only along the direction that is being tested, so a tilt of the spins away from that direction has no exchange field. Symmetry lets the spins cant when they lie along some of these directions. The projected form leaves out the energy of that canting, which can exceed the whole anisotropy, and reverse its sign.", "The finest k-mesh has 3,000 points. The directions' energies are summed on it by tetrahedra, which have no smearing but converge more slowly with the k-mesh. The density, the spin and orbital moments and the elements' shares have a Gaussian smearing of 0.1 eV. The PAW data and the cutoff, of 561 eV, are the defaults of the DFT code."]}, "run_times": {"this_property": ["r²SCAN single point (9 atoms, 375 k-points, spin-polarised): 21 s on 4 vCPUs (Intel Xeon).", "NumPy and SciPy, dipolar sum over the spin density: 6 s on 4 vCPUs (Intel Xeon).", "r²SCAN single point with force-theorem magnetic anisotropy, continued from the converged state (9 atoms, 375 k-points, 3,000-point k-mesh for the non-self-consistent bands, spin-polarised): 3.2 min on 4 vCPUs (Intel Xeon).", "Together these used 15 vCPU-minutes."]}}